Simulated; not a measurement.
{"property": "binding of a point defect to a dislocation", "host": "SiC", "host_structure": "4H", "dislocation": "Frank partial of vacancy type", "burgers_vector": "1/4[0001], 2.52 Å long", "line": "⟨11-20⟩", "fault_plane": "(0001)", "core": "Si core", "form": "a bonding that a classical potential proposed, split or spread over 6 Å", "defect": "Mo in place of Si", "series": ["Substitutes for Si, and its vacancy, at the Frank partial of vacancy type (Si core) in 4H-SiC, by defect", "Mo in place of Si at the dislocations of 4H-SiC, by dislocation"], "definition": "The defect's energy in the perfect crystal less that at its best place found at the core, each over the same cell without it, so that a positive value means attraction. The defect is defined by the atoms added and removed, and may take any shape. The main value has the Fermi level at the middle of each method's own gap, and on each side the charge that HSE06 makes stable there, among those found. The cores' own bands keep their filling.", "cell": "A periodic cell of 720 atoms, 12.3 Å long along the line, has two straight dislocations of opposite sign, joined by a ribbon of Frank stacking fault. Each lies 16 Å from the nearest other, and the cell was strained to cancel its mean stress, except along the line. The two cores are chemically unlike. One dislocation takes the defect.", "method": "Plane-wave PAW DFT in our DFT code, at 0 K, with no vibrations or spin–orbit coupling. Every run has a cutoff of 330 eV (the middle of its fade, and below the program's default for many elements) and Gaussian smearing of 0.01 eV. r²SCAN relaxed the structures, at its own lattice. The values in HSE06 and a dielectric-dependent r²SCAN hybrid (15.1% exact exchange, which is 1/ε∞ in r²SCAN) are single points on those. Each supercell's energy follows our DFT code's search for lower electronic states, magnetic ones included. The reference is a perfect supercell of 768 atoms with the same length along the line. Forces are under 0.02 eV/Å, at the k-point (¼, ¼, ¼). Charged cells have Kumagai and Oba's correction, with r²SCAN's static permittivity (a mean of 10.0), and the two cells are aligned by the potential at the atoms farthest from the cores. A charge counts only where our own test finds its carriers bound to the defect, and not spread through the cell or along a core. A carrier that only a hybrid's own relaxation would trap is missed.", "search": "At the core the learned potential PET-MAD made 58 relaxations, from unlike sites and from random leaps. At each charge of the main search another learned potential relaxed 38 starts. DFT relaxed 22 structures: the lowest of those and some sites picked for their strain or bonding, and at other charges its own lowest and some with a bond opened. The perfect crystal was searched likewise, with 13 in DFT.", "known_errors": "This kind of calculation missed its small check against measurements. In Si, r²SCAN binds neutral O 44% and neutral B 90% more strongly than measured, and neutral Au 53% more weakly, though measurements average over sites. A weaker check of sites, mostly against images of nitride alloys, passed with 9 of 10: in eight cases in GaN, AlN and diamond (four from one experiment) r²SCAN puts the solute on the observed side of the core, as its size alone would, and in GaN it picks the dislocation that gathers more Al, but not the one that gathers more Mg. Binding energies in other hosts, and the charge levels, are unchecked. In 15 repeats, a cell with 1.8 times the atoms changed r²SCAN's binding by 0.025 eV (3%) on average, and by up to 0.08 eV (20%) for a charged dopant in GaAs. In 5, a longer line changed it by 0.016 eV (1%) on average. In 29 random cases, two searches from different seeds, one twice as wide and neither with exchanges of atoms, gave main values within 0.05 eV in 25. For a vacancy and an interstitial in SiC they differed by 0.6 and 0.7 eV (19 and 66%). In 6 cases the energy at some charge differed by over 0.1 eV, so the other charges and the levels are less sure. On 67 bindings in 14 semiconductors, r²SCAN in VASP differed by 0.024 eV (2%) on average, and at most by 0.18 eV (43%), for Cu in InP. That leaves out five in which VASP ended in another spin state, and those in which it gave no value. In 58 tests of r²SCAN, PBEsol and RPBE on small cells, these settings gave forces within 0.5% of those at 600 eV with the default cores.", "charge": {"at_the_core": 0, "in_the_perfect_crystal": 0}, "binding_energy_eV": {"r²SCAN": 1.42, "HSE06": 1.38, "dielectric-dependent r²SCAN hybrid": 1.43}, "by_charge": {"+2": {"r²SCAN at the core": "3 C at 1.94–2.00 Å, 0.0 μB", "r²SCAN in the perfect crystal": "4 C at 1.96 Å, 0.0 μB", "binding_eV": {"r²SCAN": 1.57, "HSE06": 1.54}}, "+1": {"r²SCAN at the core": "3 C at 1.94–2.05 Å, 1.0 μB", "r²SCAN in the perfect crystal": "4 C at 1.98–2.01 Å, 1.0 μB", "binding_eV": {"r²SCAN": 1.51, "HSE06": 1.46}}, "0": {"r²SCAN at the core": "4 C at 2.06–2.14 Å, 2.0 μB", "r²SCAN in the perfect crystal": "4 C at 2.03–2.07 Å, 2.0 μB", "binding_eV": {"r²SCAN": 1.42, "HSE06": 1.38}}, "−1": {"r²SCAN at the core": "not calculated", "r²SCAN in the perfect crystal": "4 C at 2.05–2.09 Å, 3.0 μB, and metastable, as freeing carriers to a band gains 0.10 eV"}, "−2": {"r²SCAN at the core": "leaves electrons in a band", "r²SCAN in the perfect crystal": "4 C at 2.05–2.29 Å, 0.0 μB, and metastable, as freeing carriers to a band gains 0.69 eV"}}, "charge_levels": {"about": "Transitions between the charges that count, in eV above the perfect crystal's valence edge, so with no shallow, hydrogen-like ones. HSE06 has only the charges that r²SCAN makes stable in or near its gap, at the core or in the crystal. The core's are given only within the window in which the clean core stays neutral, as judged by the clean array's bands and by opening a bond to trap two carriers.", "r²SCAN": {"crystal's_gap": 2.61, "in_the_perfect_crystal": {"+2/+1": 0.33, "+1/0": 0.88}, "window": [0.57, 1.74], "at_the_core": {"+1/0": 0.96}, "binding_eV_with_the_Fermi_level_at_the_window's_ends": [1.51, 1.42]}, "HSE06": {"crystal's_gap": 3.14, "in_the_perfect_crystal": {"+2/+1": 0.54, "+1/0": 1.19, "0/−1": 3.08}, "window": [0.59, 2.27], "at_the_core": {"+2/+1": 0.62, "+1/0": 1.27}, "binding_eV_with_the_Fermi_level_at_the_window's_ends": [1.5, 1.38]}}, "structures_in_r²SCAN": {"about": "Of the main states. Atoms are given in Å from the guest, with z along the line, and at the core y normal to (0001). The crystal's nearest neighbours are 1.89 Å apart. A Löwdin charge depends on its basis, and suits only a comparison of the two places.", "clean_core": {"period_ang": 3.08, "in_6.16_ang_of_line": {"rings_of_3_4_5_or_7_atoms": {"5": 6, "7": 10}, "atoms_without_their_four_usual_neighbours": {"Si bonded to 3 C and 1 Si": 8}}, "shortest_and_longest_bonds_ang": {"Si–C": [1.82, 2.07], "Si–Si": [2.26, 2.51]}, "least_and_greatest_bond_angle_deg": [85, 136]}, "at_the_core": {"ang_from_the_core's_middle": 2.0, "side": "away from the extra half-plane (stretched)", "clean_site's_Voronoi_volume_percent_over_the_crystal's": 13.7, "clean_site's_neighbours": {"C": 4}, "electron's_potential_energy_at_the_clean_site_over_the_far_atoms'_eV": -0.33, "nearest_atoms": "4 C at 2.06–2.14 Å", "ang_off_its_site": 0.08, "host_atoms_that_moved_over_0.3_bonds": 0, "Lowdin_charge_e": 0.96, "moment_added_to_the_cell_muB": 2.0, "guest's_Hirshfeld_moment_muB": 1.54, "atoms": ["Mo 0.00 0.00 0.00", "C 1.01 -0.87 -1.57", "C -2.07 -0.03 -0.17", "C 1.02 -0.87 1.65", "C 0.24 2.13 0.09", "Si 0.07 0.01 -3.08", "Si 0.09 0.00 3.09", "Si -2.68 0.78 1.41", "Si 2.87 -0.18 -1.48", "Si -0.58 2.84 -1.45", "Si 2.07 2.52 0.10", "Si 2.87 -0.18 1.61", "Si -2.68 0.78 -1.78", "Si -0.57 2.84 1.65", "Si -2.94 -1.64 0.06"]}, "in_the_perfect_crystal": {"nearest_atoms": "4 C at 2.03–2.07 Å", "ang_off_its_site": 0.09, "host_atoms_that_moved_over_0.3_bonds": 0, "Lowdin_charge_e": 0.96, "moment_added_to_the_cell_muB": 2.0, "guest's_Hirshfeld_moment_muB": 1.46, "relaxation_volume_from_the_cell's_pressure_ang3": 7.7, "atoms": ["Mo 0.00 0.00 0.00", "C 0.98 -0.59 1.68", "C 0.98 -0.59 -1.68", "C -1.95 -0.59 0.00", "C 0.00 2.07 0.00", "C 0.00 -3.02 0.00", "Si 0.91 -2.45 1.57", "Si -1.82 -2.45 0.00", "Si 0.91 -2.45 -1.58", "Si 0.00 0.09 3.11", "Si 0.00 0.09 -3.12", "Si -2.71 0.09 1.56", "Si -2.71 0.09 -1.56", "Si 2.71 0.09 1.56", "Si 2.71 0.09 -1.56", "Si -0.89 2.62 1.55", "Si -0.89 2.62 -1.55", "Si 1.79 2.62 0.00"]}}, "run_times": ["r²SCAN relaxation of the host alone in the dipole's cell, with a search for lower electronic states, in our DFT code (720 atoms): 504 s on 16 vCPUs (AMD EPYC).", "a search of a defect's sites and shapes, with the learned potential PET-MAD, 2 runs (720 to 768 atoms): 246 to 283 s each on 16 vCPUs (AMD EPYC).", "r²SCAN relaxation of the defect in the dipole's cell, with a search for lower electronic states, in our DFT code, 22 runs (720 atoms): 44 to 181 s each on one H100.", "relaxations with a learned potential, and not DFT, 9 runs (720 to 768 atoms): 4 to 12 s each on one shared H100.", "HSE06 single point of the defect in the dipole's cell, with a search for lower electronic states, in our DFT code, 3 runs (720 atoms): 71 to 95 s each on one H100.", "HSE06 single point of the host alone in the dipole's cell, with a search for lower electronic states, in our DFT code (720 atoms): 39 s on one H200.", "r²SCAN relaxation of carriers that the clean core traps, in the dipole's cell, with a search for lower electronic states, in our DFT code, 2 runs (720 atoms): 547 to 781 s each on 16 vCPUs (AMD EPYC).", "HSE06 single point of carriers that the clean core traps, in the dipole's cell, with a search for lower electronic states, in our DFT code (720 atoms): 39 s on one H200.", "dielectric-dependent r²SCAN hybrid single point of the defect in the dipole's cell, with a search for lower electronic states, in our DFT code (720 atoms): 94 s on one H100.", "dielectric-dependent r²SCAN hybrid single point of the host alone in the dipole's cell, with a search for lower electronic states, in our DFT code (720 atoms): 57 s on one H200.", "r²SCAN relaxation of the host alone in the perfect supercell, with a search for lower electronic states, in our DFT code (768 atoms): 617 s on 16 vCPUs (AMD EPYC).", "r²SCAN relaxation of the defect in the perfect supercell, with a search for lower electronic states, in our DFT code, 13 runs (768 atoms): 33 to 195 s each on one H100.", "HSE06 single point of the defect in the perfect supercell, with a search for lower electronic states, in our DFT code, 4 runs (768 atoms): 54 to 151 s each on one H100.", "HSE06 single point of the host alone in the perfect supercell, with a search for lower electronic states, in our DFT code (768 atoms): 44 s on one H200.", "dielectric-dependent r²SCAN hybrid single point of the defect in the perfect supercell, with a search for lower electronic states, in our DFT code (768 atoms): 71 s on one H100.", "dielectric-dependent r²SCAN hybrid single point of the host alone in the perfect supercell, with a search for lower electronic states, in our DFT code (768 atoms): 69 s on one H200."]}